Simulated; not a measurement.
{"formula": "CeCdAsO", "space_group": "P4/nmm", "property": "lattice thermal conductivity", "of": {"temperature_K": 300}, "method": {"name": "the phonons' Boltzmann equation with three-phonon, four-phonon and isotope scattering but none by spins, and wave-like tunnelling between branches, on forces from r²SCAN", "program": "The DFT code, phono3py 4.13 and FourPhonon 1.3, with our own scripts for the force constants", "known_error": "In our test of r²SCAN near 300 K on 7 crystals with such strongly damped phonons, it was typically a factor of 1.4 from the measured value, and mostly too low. None of those was a metal or a magnet, or held hydrogen."}, "notes": ["The conductivity is a mean over directions, for the perfect lattice as it is at 0 K, whether or not that survives to this temperature.", "The force constants were fitted to the forces in 48 randomly displaced supercells, with Born charges found by perturbation theory with PBEsol+U, on the crystal as relaxed in that, with a U of 4 eV on Ce.", "The strongest bonds set the cubic forces' share, which says little of a loosely held atom.", "The carriers' medians are weighted by the heat that each mode carries, and that of the free path needn't be the product of the other two. These medians follow whichever modes still carry the heat, so more scattering can raise them.", "Branches are counted from the lowest at each wavevector.", "The phonons' mesh has 1,183 wavevectors, and a listed mode's share of the heat is that of all its equivalent wavevectors together. The modes nearest Γ also stand for the longer waves that the mesh misses, so their shares, and those of the lowest frequencies, depend on the mesh.", "Tunnelling between branches is in the conductivity, and is left out of the shares of the heat and of the medians.", "The heat capacity and the diffusivity too are the vibrations' alone.", "Wavevectors q are in the reciprocal axes of the conventional cell.", "The remaining notes are on the crystal's structure and ground state.", "r²SCAN leaves the 4f electron of trivalent Ce at the Fermi level, which can make an insulator a metal. A partly filled 4f shell has several states in r²SCAN, and a calculation can end in one that is up to 0.1 eV per atom above the lowest.", "Beside the open 4f shell of trivalent Ce, Eu or Yb, the gap in r²SCAN usually opens at the 4f levels, and was 4 to 8 times too narrow in our tests on five oxides.", "r²SCAN can choose the wrong magnetic order, or give one to a crystal that really has none."], "caution": "Some of these results are doubtful; see the notes after them.", "values": {"conductivity_W_per_m_K": 2.4, "conductivity_by_axis_W_per_m_K": {"a": 2.8, "b": 2.8, "c": 1.4}, "isotopically_pure_conductivity_W_per_m_K": 2.4, "conductivity_in_100_nm_grains_W_per_m_K": 1.8, "conductivity_by_axis_within_one_100_nm_grain_W_per_m_K": {"a": 2.3, "b": 2.3, "c": 0.81}, "frequency_below_which_heat_is_carried_in_100_nm_grains_cm-1": {"50%": 57, "90%": 288}, "percent_of_heat_by_the_lowest_three_branches_in_100_nm_grains": 43, "lattice_thermal_diffusivity_mm2_per_s": 1.2, "isochoric_heat_capacity_MJ_per_m3_K": 1.9, "heat_carriers": {"median_free_path_nm": 16, "median_speed_km_per_s": 2.0, "median_lifetime_ps": 7.8, "percent_of_heat_capacity_that_carries_half_the_heat": 1.4}, "frequency_below_which_heat_is_carried_cm-1": {"50%": 44, "90%": 266}, "percent_of_heat_by_frequency_cm-1": {"0 to 50": 54, "50 to 100": 26, "100 to 150": 5, "150 to 200": 3, "200 to 250": 2, "250 to 300": 4, "300 to 350": 3, "over 350": 3}, "percent_of_heat_by_branch": {"1": 15, "2": 18, "3": 23, "4": 8, "5": 6, "6": 5, "7 to 24": 25}, "modes_that_carry_the_most_heat": [{"branch": 3, "at": "q = (1/13, 0, 0)", "equivalent_wavevectors": 4, "frequency_cm-1": 27, "speed_km_per_s": 4.3, "lifetime_ps": 43, "percent_of_heat": 6.2}, {"branch": 3, "at": "q = (0, 0, 1/7)", "equivalent_wavevectors": 2, "frequency_cm-1": 18, "speed_km_per_s": 3.5, "lifetime_ps": 160, "percent_of_heat": 5.9}, {"branch": 3, "at": "q = (1/13, 0, 1/7)", "equivalent_wavevectors": 8, "frequency_cm-1": 31, "speed_km_per_s": 3.8, "lifetime_ps": 20, "percent_of_heat": 3.6}, {"branch": 2, "at": "q = (1/13, 0, 1/7)", "equivalent_wavevectors": 8, "frequency_cm-1": 17, "speed_km_per_s": 2.1, "lifetime_ps": 46, "percent_of_heat": 2.5}, {"branch": 2, "at": "q = (1/13, 0, 0)", "equivalent_wavevectors": 4, "frequency_cm-1": 15, "speed_km_per_s": 2.3, "lifetime_ps": 52, "percent_of_heat": 2.1}, {"branch": 3, "at": "q = (1/13, 1/13, 0)", "equivalent_wavevectors": 4, "frequency_cm-1": 36, "speed_km_per_s": 3.8, "lifetime_ps": 19, "percent_of_heat": 1.8}, {"branch": 1, "at": "q = (1/13, 0, 1/7)", "equivalent_wavevectors": 8, "frequency_cm-1": 17, "speed_km_per_s": 2.1, "lifetime_ps": 31, "percent_of_heat": 1.7}, {"branch": 3, "at": "q = (1/13, 1/13, 1/7)", "equivalent_wavevectors": 8, "frequency_cm-1": 39, "speed_km_per_s": 3.5, "lifetime_ps": 11, "percent_of_heat": 1.5}], "heat_capacity_weighted_anharmonic_linewidth_percent_of_frequency": 4.7, "cubic_forces_at_classical_thermal_displacements_percent_of_harmonic": 18, "four_phonon_percent_of_heat_carrying_phonons_scattering": 13, "tunnelling_percent_of_conductivity": 7}, "structure": {"origin_choice": 2, "cell": {"a": 4.194, "c": 9.238}, "sites": [["Ce", "2c", 0.25, 0.25, 0.3769], ["Cd", "2a", 0.75, 0.25, 0], ["As", "2c", 0.25, 0.25, 0.8061], ["O", "2b", 0.75, 0.25, 0.5]], "relaxed_in": "r²SCAN", "starting_structure": "a measured one from the Crystallography Open Database"}, "ground_state": {"method": "r²SCAN", "program": "dft", "energy_above_hull_meV_per_atom": 0, "magnetic_order": "antiferromagnetic", "kind_of_order_is_decided_in_this_method": false}, "notes_on_the_results": {"notes": ["The forces are those of the antiferromagnetic state that was calculated, at 0 K. Its spins then have less symmetry than the crystal, so the fit averages the force constants over their domains, and misses the harmonic forces by 4.2%. Heat that the spins carry is left out, and so is their scattering of phonons. That scattering would lower the lattice's part, above all where the spins are disordered. In our test at 300 K, MnF₂, MnO and MnTe, and NiO and Fe₂O₃ with a U, came out at 0.7 to 1.4 times their measured conductivities, but Cr₂O₃ at 3.4 times.", "The conductivity would be 15% higher without four-phonon scattering, and 2% lower in the relaxation-time approximation.", "Our own correction for the longest sound waves, which phono3py's mesh samples poorly, gives 11% of the conductivity.", "The grains' walls are taken to scatter every phonon. The conductivity in grains includes 0.16 W/(m K) of tunnelling, which was calculated again with the walls' scattering added to the modes' widths. The values by axis within one grain include tunnelling.", "Tunnelling isn't calculated again for the mean values without four-phonon scattering and with one isotope of each element, but is held at 0.16 W/(m K).", "By the fitted force constants, the lowest optical mode at Γ is 40 cm⁻¹, moving the atoms mostly perpendicular to c, with 54% of its kinetic energy on Ce, 34% on Cd and 11% on As; and the lowest mode of the waves that double the cell, at Z, is 26 cm⁻¹, moving the atoms mostly perpendicular to c, with 91% of its kinetic energy on Ce. Under 40 cm⁻¹ the fit can be off by tens of cm⁻¹, and can hide a weak instability. A mode can be low because its atoms are heavy, so these shares needn't show which atom is held most loosely.", "At 300 K its phonons are strongly damped. Heat then also shifts their frequencies, which is left out, and can change the value by a third or more.", "The fitted force constants give no imaginary phonon.", "Its harmonic spectrum, by frozen waves, isn't settled, since shifts of the atoms by about 0.003 Å changed the energy or the moments by more than harmonic forces allow. So its stability isn't known, and the same may have spoilt the numbers here.", "The remaining notes are on the crystal's structure and ground state.", "The magnetic order is undecided, since the states that were compared may fill their orbitals differently.", "In its magnetic order, a distortion strains the crystal by up to 0.2% and shifts atoms by up to 0.03 Å, which is averaged out in the structure that is given."]}, "run_times": {"this_property": ["Drawing of randomly displaced supercells: 1 s on 4 vCPUs (Intel Xeon).", "r²SCAN single point, 52 runs (spin-polarised): from 2.5 min (48 atoms, 2×2×2 k-mesh) to 31 min (64 atoms, 24 k-points) on 16 vCPUs, summing to 9.5 h.", "PBEsol+U single point, 4 runs (16 atoms, spin-polarised): from 29 s (16 k-points, light settings) to 68 s (36 k-points) on 4 vCPUs (AMD EPYC), summing to 3.1 min.", "PBEsol+U single point, 2 runs (16 atoms, spin-polarised): 2.0 min (36 k-points) and 3.0 min (126 k-points) on 16 vCPUs (AMD EPYC).", "PBEsol+U search for the lowest filling of the orbitals, 2 runs (16 atoms, 8 k-points, spin-polarised, light settings): 2.5 to 3.1 min each on 4 vCPUs (AMD EPYC).", "PBEsol+U relaxation (16 atoms, 72 k-points, spin-polarised, 9 steps): 3.8 min on 16 vCPUs (AMD EPYC).", "PBEsol+U single point with band energies, 2 runs (16 atoms, 126 k-points, spin-polarised): 23 s (bands at 5 k-points) and 53 s (bands at 92 k-points) on 16 vCPUs (AMD EPYC).", "PBEsol+U DFPT permittivity and Born charges with their ground state (16 atoms, 72 k-points, 144-point k-mesh for the field's response in a reduced basis, spin-polarised): 20 min on 16 vCPUs (AMD EPYC).", "PBEsol+U DFPT permittivity and Born charges with their ground state (16 atoms, 300 k-points, spin-polarised): 43 min on 32 vCPUs (Intel Xeon).", "phono3py and FourPhonon, phonon Boltzmann transport with three-phonon scattering and randomly sampled four-phonon processes, after a fit of force constants to given forces (8 atoms, 1,183 three-phonon q-points): 2.3 min on 16 vCPUs (Intel Xeon).", "Together these used 184 vCPU-hours."]}}